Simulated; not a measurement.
{"formula": "Mg3Rh4Sn", "space_group": "P4/mmm", "property": "Bader charges", "method": {"name": "r²SCAN, with Bader's analysis of the density", "program": "our DFT code", "known_error": "In our tests on over 100 crystals, our DFT code's and VASP's mean charges of an element differed by 0.01 e in the median, and by about 0.3 e at most, in perchlorates, where our DFT code's match a calculation with all the electrons."}, "notes": ["A Bader charge is not an oxidation state: in a salt it's usually smaller, and in an alloy it also counts how the atoms share the space.", "Our own script averages the atoms' charges, and gives any maximum of the density on a bond between two like atoms of a non-metal or metalloid to those atoms.", "Electrons between the atoms, as in an electride, count as an atom's unless the density has a maximum there.", "The values leave out spin–orbit coupling."], "structure": {"cell": {"a": 4.405, "c": 6.226}, "sites": [["Mg", "1a", 0, 0, 0], ["Mg", "1b", 0, 0, 0.5], ["Mg", "1c", 0.5, 0.5, 0], ["Rh", "4i", 0, 0.5, 0.2503], ["Sn", "1d", 0.5, 0.5, 0.5]], "relaxed_in": "r²SCAN", "starting_structure": "a calculated one from the Open Quantum Materials Database"}, "values": {"mean_charges_e": {"Mg": 1.6, "Rh": -1.33, "Sn": 0.55}, "mean_basin_volumes_Å3": {"Mg": 5.1, "Rh": 22.3, "Sn": 16.1}}, "ground_state": {"method": "r²SCAN", "program": "our DFT code", "energy_above_hull_meV_per_atom": 0, "magnetic_order": "none"}, "run_times": {"this_property": ["Our DFT code, r²SCAN single point with Bader charges (8 atoms, 720 k-points): 20 s on 4 vCPUs (AMD EPYC)."]}}